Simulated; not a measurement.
{"property": "how strain changes a hop's barrier", "host": "zinc-blende BAs", "formula": "BAs", "defect": "an interstitial Ta", "symbol": "Ta_i", "method": "Plane-wave PAW DFT, in a supercell of 256 sites with one k-point away from Γ, Gaussian smearing of 0.01 eV and no symmetry, at 0 K and without vibrations, dispersion or spin–orbit coupling. The starts are the lowest form and the highest saddle of the lowest path for long-range travel that a search with elastic bands had found in r²SCAN, without strain and with an older build. r²SCAN relaxed the atoms to 0.005 eV/Å without strain, and to 0.01 at each strain of the series. The saddle, to twice those forces, came from a minimum-mode search that tested its curvature and order once but not its ends, and was mostly followed by relaxations across that mode and our own Newton steps along it. HSE06 and PBEsol each moved the atoms again, without strain. Each method has its own lattice and elastic constants, and its cutoff's middle is 450 eV in r²SCAN, 390 eV in HSE06 and 390 eV in PBEsol. Each relaxed cell was searched for lower electronic states. A strained one starts from the unstrained structure and magnetic order, so another form may come lower under strain. Dipoles come from the stress less the perfect supercell's, averaged over the defect's own symmetry. Charged formation energies have Kumagai and Oba's correction, with r²SCAN's static permittivity and its slope in the strain. Their dipoles take the band edge's own slope, in place of the program's estimated offset. A barrier is a plain difference of energies.", "known_error": "This kind missed its check against measurements. The main methods missed five measured migration volumes, all small, by 93% of their mean size on average. Only one was in a host with a gap, germanium, where r²SCAN has the right sign but over twice the size. No saddle's anisotropy was checked. A migration volume can depend on the supercell's size, mostly in oxides and Ge. In r²SCAN a larger supercell changed 13 of 77 migration volumes by over 10% and 0.5 Å³, with a median of 19% among those. Ten of them were among the 32 in oxides, and two among the five in Ge.", "definitions": "Strain and stress are positive in tension. The conventional cell's a lies along x and its b in the plane of x and y, and tensors are listed as xx, yy, zz, yz, xz and xy. The elastic dipole is minus the formation energy's slope in the strain, with the atoms' chemical potentials fixed. The relaxation volume is that energy's slope in the pressure, where 1 Å³ is 6.24 meV/GPa. It's the crystal's change of volume at a fixed number of sites. An atom's listed neighbours are only its nearest, and may leave out bonds that are over about a tenth longer. A charged defect's values depend on where its electrons go, and have the Fermi level tied to the valence band's top unless they name the conduction band. Where a strain splits either edge, dipoles and slopes take its mean. The barrier is the saddle's energy over the lowest form's, which needn't lie beside it, and leaves out the defect's formation. The migration dipole is the saddle's less the mean over the lowest form's orientations, and a positive migration volume means that pressure raises the barrier. Under biaxial strain the crystal is a film on the named plane with a free face, and under uniaxial stress a bar along the named direction with free sides, both by linear elasticity. Slopes are for the printed orientation under each equivalent plane or direction. The series takes at each sign the one that lowers the energy most, as if the defect could turn, and does so for the form and the saddle separately, so it gives the easiest copy of this hop, which needn't be enough for long-range travel. The barrier's slopes hold only while a strain splits the lowest form's orientations by less than kT.", "notes": ["This charge needn't be the stable one at a given Fermi level.", "The series changes the barrier by more than the margin at which the search met another saddle on this path. No such rival was strained, so at the larger strains this needn't be the barrier to travel."], "host_crystal": {"space_group": "F-43m", "a_b_c_Å": {"r²SCAN": [4.785, 4.785, 4.785], "HSE06": [4.771, 4.771, 4.771], "PBEsol": [4.768, 4.768, 4.768]}, "volume_per_atom_Å3": {"r²SCAN": 13.69, "HSE06": 13.58, "PBEsol": 13.55}, "bulk_modulus_GPa": {"r²SCAN": 140, "HSE06": 146, "PBEsol": 140}, "elastic_constants_in_r²SCAN_GPa": {"C11": 289, "C12": 66, "C44": 157}, "band_gap_eV": {"r²SCAN": 1.38, "HSE06": 1.82, "PBEsol": 1.08}, "gap_under_pressure_meV_per_GPa": {"r²SCAN": -7.0, "HSE06": -6.7, "PBEsol": -7.1}}, "lowest_form": {"charge": 1, "net_spin_μB": 0, "structure_in_r²SCAN": {"point_group_within_0.04_Å": "3m", "in_words": "One Ta lies between the sites, with 3 B at 2.17 Å, 1 B at 2.33 Å and 6 As at 2.54 to 2.65 Å.", "nearest_atoms_Å": ["Ta 0.00 0.00 0.00", "B 1.02 1.35 1.35", "B -1.35 1.35 -1.02", "B -1.35 -1.02 1.35", "B 1.35 -1.35 -1.34", "As 0.12 -0.12 -2.54", "As 0.12 -2.54 -0.12", "As 2.54 -0.12 -0.12", "As -0.08 0.08 2.65", "As -2.65 0.08 0.08", "As -0.08 2.65 0.08"]}, "Bader_charges_and_volumes_in_r²SCAN": "Ta +1.19 e and 12.9 Å³; the perfect host's As -0.21 e and 18.7 Å³; the perfect host's B +0.21 e and 8.7 Å³", "elastic_dipole_eV": {"r²SCAN": [21.6, 21.6, 21.6, 9.2, -9.2, -9.2], "HSE06": [21.8, 21.8, 21.8, 9.0, -9.0, -9.0], "PBEsol": [20.4, 20.4, 20.4, 7.6, -7.6, -7.6]}, "relaxation_volume_Å3": {"r²SCAN": 24.6, "HSE06": 24.0, "PBEsol": 23.2}, "relaxation_volume_with_the_Fermi_level_at_the_conduction_band_Å3": {"r²SCAN": 23.5, "HSE06": 22.9, "PBEsol": 22.1}}, "saddle": {"charge": 1, "net_spin_μB": 0, "structure_in_r²SCAN": {"point_group_within_0.04_Å": "1", "in_words": "One Ta has 1 B at 2.08 Å, 3 As at 2.34 to 2.44 Å, 1 B at 2.58 Å and 1 As at 2.72 Å, and lies 0.84 Å from a site of B, which in the perfect crystal has 4 neighbours at a mean 2.07 Å. One B lies between the sites, with 1 B at 1.60 Å, 1 As at 1.98 Å, 1 Ta at 2.08 Å and 1 As at 2.21 Å. The host's other largest moves are As by 0.60 Å, As by 0.56 Å, As by 0.33 Å and B by 0.33 Å.", "nearest_atoms_Å": ["B 0.23 0.56 -0.85", "Ta -0.23 -0.56 0.85", "B 0.18 1.22 -2.31", "As -1.69 0.10 -0.95", "As 1.33 2.47 -0.75", "As 1.80 0.26 1.67", "As -1.34 -2.60 1.58", "B 0.11 1.22 2.69", "As 1.22 -2.22 -0.74", "B 2.73 1.42 0.34"]}, "Bader_charges_and_volumes_in_r²SCAN": "Ta +1.37 e and 14.0 Å³; B -0.28 e and 9.5 Å³", "elastic_dipole_eV": {"r²SCAN": [37.7, 16.7, 21.4, -2.9, 3.0, 8.7], "HSE06": [37.4, 16.6, 21.0, -3.1, 3.3, 9.0], "PBEsol": [31.9, 16.5, 18.6, -2.2, 5.1, 7.9]}, "relaxation_volume_Å3": {"r²SCAN": 28.8, "HSE06": 27.5, "PBEsol": 25.5}, "relaxation_volume_with_the_Fermi_level_at_the_conduction_band_Å3": {"r²SCAN": 27.7, "HSE06": 26.5, "PBEsol": 24.4}}, "hop": {"largest_moves_between_its_ends": "Ta by (0.8, -0.7, -0.6) Å", "barrier_eV": {"r²SCAN": 3.06, "HSE06": 3.14, "PBEsol": 2.98}, "migration_dipole_eV": {"r²SCAN": [16.1, -4.8, -0.1, -2.9, 3.0, 8.7], "HSE06": [15.6, -5.1, -0.8, -3.1, 3.3, 9.0], "PBEsol": [11.6, -3.8, -1.8, -2.2, 5.1, 7.9]}, "migration_volume_Å3": {"r²SCAN": 4.3, "HSE06": 3.6, "PBEsol": 2.3}, "slopes_of_the_barrier": {"meV_per_%_of_biaxial_strain": {"(0 0 1)": {"r²SCAN": -114, "HSE06": -109, "PBEsol": -87}, "(0 1 0)": {"r²SCAN": -182, "HSE06": -173, "PBEsol": -118}, "(1 0 0)": {"r²SCAN": 123, "HSE06": 133, "PBEsol": 116}}, "meV_per_%_of_strain_under_uniaxial_stress": {"[1 1 0]": {"r²SCAN": -144, "HSE06": -145, "PBEsol": -123}, "[1 -1 0], [0 1 -1]": {"r²SCAN": 32, "HSE06": 36, "PBEsol": 36}, "[1 0 -1]": {"r²SCAN": -58, "HSE06": -51, "PBEsol": -6}, "[0 1 1]": {"r²SCAN": 90, "HSE06": 97, "PBEsol": 80}, "[1 0 1]": {"r²SCAN": -120, "HSE06": -119, "PBEsol": -110}}}, "classical_rates_with_an_assumed_prefactor_of_1e13_per_s": {"at_400_°C": {"log10_of_hops_per_s": {"r²SCAN": -9.9, "HSE06": -10.5, "PBEsol": -9.3}, "factor_at_1_GPa_of_pressure": {"r²SCAN": 0.63, "HSE06": 0.68, "PBEsol": 0.78}, "range_of_the_methods_in_decades": 1.2}}}, "agreement_of_the_methods": "Each of the defect's volumes and slopes has 3 methods. Of the 13 that aren't close to zero, they agree on every sign, and their range is a median 13% of the largest size.", "series_in_r²SCAN": {"hydrostatic_pressure": {"volume_change_%": [-1.5, 0.0, 1.5], "pressure_GPa": [2.18, 0.0, -2.04], "lowest_form": {"mean_distance_from_Ta_to_its_4_nearest_B_Å": [2.199, 2.209, 2.22]}, "saddle": {"mean_distance_from_Ta_to_its_1_nearest_B_Å": [2.075, 2.082, 2.089]}, "barrier_eV": [3.113, 3.06, 3.002]}, "biaxial_strain_on_(0 0 1)_unless_another_is_named": {"strain_%": [-2.0, -1.0, 0.0, 1.0, 2.0], "stress_GPa": [-7.02, -3.38, 0.0, 3.12, 6.01], "volume_change_per_unit_strain": 1.54, "lowest_form": {"mean_distance_from_Ta_to_its_4_nearest_B_Å": [2.188, 2.199, 2.209, 2.221, 2.232]}, "saddle": {"plane": ["(1 0 0)", "(1 0 0)", null, "(0 1 0)", "(0 1 0)"], "mean_distance_from_Ta_to_its_1_nearest_B_Å": [2.053, 2.067, 2.082, 2.095, 2.107]}, "barrier_eV": [2.757, 2.922, 3.06, 2.862, 2.634]}, "uniaxial_stress_along_[1 1 0]_unless_another_is_named": {"strain_%": [-1.0, 0.0, 1.0], "stress_GPa": [-3.29, 0.0, 3.1], "volume_change_per_unit_strain": 0.76, "lowest_form": {"direction": ["[1 1 0]", null, "[1 -1 0]"], "mean_distance_from_Ta_to_its_4_nearest_B_Å": [2.21, 2.209, 2.221]}, "saddle": {"direction": ["[0 1 1]", null, "[1 1 0]"], "mean_distance_from_Ta_to_its_1_nearest_B_Å": [2.078, 2.082, 2.078]}, "barrier_eV": [3.058, 3.06, 3.014]}}, "run_times": ["r²SCAN relaxation and search for lower states of the perfect supercell, in the DFT code (256 atoms): 276 s on 16 vCPUs (AMD EPYC).", "r²SCAN relaxation and search for lower states, in the DFT code (257 atoms): 643 s on 16 vCPUs (Intel Xeon 6975P-C).", "r²SCAN relaxations and searches for lower states under strain of the perfect supercell, in the DFT code, 7 runs (256 atoms): 374 to 2,230 s each on 16 vCPUs (AMD EPYC, Intel Xeon).", "r²SCAN relaxations and searches for lower states under strain, in the DFT code (257 atoms): 4,998 s on 16 vCPUs (Intel Xeon 6975P-C).", "r²SCAN saddle search and search for lower states, in the DFT code (257 atoms): 3,421 s on 16 vCPUs (Intel Xeon 6975P-C).", "r²SCAN saddle searches and searches for lower states under strain, in the DFT code (257 atoms): 8,258 s on 16 vCPUs (Intel Xeon Platinum 8488C).", "HSE06 relaxation and search for lower states of the perfect supercell, in the DFT code (256 atoms): 41 s on one H200.", "HSE06 relaxation and search for lower states, in the DFT code (257 atoms): 57 s on one H100.", "HSE06 saddle search and search for lower states, in the DFT code (257 atoms): 93 s on one H100.", "PBEsol relaxation and search for lower states of the perfect supercell, in the DFT code (256 atoms): 328 s on 16 vCPUs (AMD EPYC 9755).", "PBEsol relaxation and search for lower states, in the DFT code (257 atoms): 342 s on 16 vCPUs (Intel Xeon Platinum 8488C).", "PBEsol saddle search and search for lower states, in the DFT code (257 atoms): 427 s on 16 vCPUs (AMD EPYC 9755)."]}